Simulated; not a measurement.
{"formula": "CsUI6", "space_group": "R-3", "property": "refractive index and optical absorption", "method": {"name": "r²SCAN+U by independent particles, moved to HSE06's gap, without excitons, local fields, phonons or spin–orbit coupling", "program": "dft", "known_error": "We have no test on magnets, and in our tests on 54 other crystals with direct gaps over 1.2 eV, it missed the refractive index measured below the gap by 3% on average."}, "notes": ["Spin–orbit coupling, which is left out, splits a partly filled f shell, and may change the gap and this spectrum markedly.", "The onsets share the error of HSE06's gap. We have no test on such magnets, and in our tests on four magnetic dioxides of actinides HSE06 missed the measured gap by 0.3 eV on average.", "The remaining notes are on the crystal's structure and ground state.", "The ground state's moments on uranium are the spins alone, without the orbital moments that spin–orbit coupling brings. The real moments on uranium, and their order, may be quite different, or they may vanish.", "An order of f orbitals can distort a crystal far more here than it really does.", "In our tests on UO₂, CeO₂ and CeF₃, the gap in r²SCAN+U was about 1 to 3 eV too narrow (against the measured gaps in Chen and Kaltsoyannis, J. Phys. Chem. C 126, 11426, 2022; Lukens et al., Chemical Science, 2023; and Itoh et al., Journal of Luminescence, 2009).", "With spin–orbit coupling a gap in r²SCAN+U is usually too narrow, so it needn't be nearer the real one than the gap without.", "r²SCAN+U can choose the wrong magnetic order, or give one to a crystal that really has none."], "caution": "Some of these results are doubtful; see the notes after them.", "values": {"refractive_index_at_long_wavelengths": 2.15, "electronic_permittivity": 4.61, "refractive_index_at_589_nm": 2.19, "refractive_index_at_589_nm_by_polarisation": {"across c": 2.08, "along c": 2.43}, "birefringence_at_long_wavelengths": 0.027, "birefringence_at_589_nm": 0.498, "abbe_number": null, "onset_of_direct_absorption_at_1_per_μm_eV": 1.89, "onset_above_band_gap_eV": 0.02, "onset_of_direct_absorption_at_10_per_μm_eV": 2.0, "direct_absorption_at_589_nm_per_μm": 17, "efficiency_of_an_ideal_solar_cell_0.5_μm_thick_by_direct_absorption_percent": 24.8}, "structure": {"cell": {"a": 11.429, "c": 10.182}, "sites": [["Cs", "3a", 0, 0, 0], ["U", "3b", 0, 0, 0.5], ["I", "18f", 0.0556, 0.2312, 0.6679]], "relaxed_in": "r²SCAN+U (U = 1 eV on uranium)", "starting_structure": "a calculated one from the Alexandria database"}, "ground_state": {"method": "r²SCAN+U", "program": "dft", "energy_above_hull_meV_per_atom": 18, "magnetic_order": "antiferromagnetic"}, "notes_on_the_results": {"notes": ["Every transition is moved up by 0.73 eV, which makes the least direct gap 1.89 eV, as in HSE06. The band gap in HSE06 is 1.87 eV, and without phonons nothing is absorbed between the two.", "The transition across r²SCAN+U's least direct gap is weak: its Kane energy 2|p|²/m is 0.10 eV, as a mean over polarisations (0.14 across c and 0.02 along c). That is summed over the 2 transitions within about 0.03 eV of the lowest. The first transition at that point whose mean Kane energy is 1 eV or more lies 2.78 eV higher.", "Up to 9 eV, the mean ε₂, smoothed by 0.1 eV, has peaks of 2.7 at 2.1 eV, 2.6 at 2.7 eV, 4.2 at 5.5 eV and 5.3 at 8.2 eV.", "Light of 589 nm lies above the direct gap, so the index there is the real part of a complex one, which we haven't tested and which can change fast with the wavelength. The mean index doesn't rise from 656 nm to 486, where it is 2.73 and 2.34, so it has no Abbe number.", "Sunlight (AM1.5G) offers 17.8 mA/cm² above the band gap of 1.87 eV, of which a film 500 nm thick on a mirror, with no reflection at its front, absorbs 17.2. With only the radiative loss of a perfect absorber with that gap, a film's efficiency would be 24.8%.", "In a magnet one shift for all transitions is crude, and those within an ion's own shell, which colour many such crystals, are missing. With uranium, spin–orbit coupling could lower the edge by anything from almost nothing to about 1.2 eV, and no value from this spectrum is corrected for that. If p, d or f levels of uranium and I form a band edge, spin–orbit coupling mixes them, which can brighten a weak or forbidden transition, though not one that parity forbids. r²SCAN+U misplaces the f levels of uranium, so the transitions from or to them are unreliable.", "The order of its spins splits polarisations that the given structure makes alike, so the spread of the onsets is unsure, and the birefringence may owe something to that order.", "The remaining notes are on the crystal's structure and ground state.", "The crystal's relaxation began in space group C2/m with 8 atoms in the primitive cell, and didn't keep that symmetry, though it ended within 0.03 Å of some that it had lacked."]}, "run_times": {"this_property": ["HSE06 single point with band energies (16 atoms, 12 k-points, bands at 9 k-points, spin-polarised): 22 min on 32 vCPUs (Intel Xeon).", "PBEsol+U single point, with its SCF unconverged (16 atoms, 4 k-points, spin-polarised): 93 s on 4 vCPUs (Intel Xeon).", "PBEsol+U single point, 2 runs (16 atoms, 4 k-points, spin-polarised): 23 s to 3.9 min each on 4 vCPUs (Intel Xeon).", "PBEsol+U search for the lowest filling of the orbitals (16 atoms, 4 k-points, spin-polarised, light settings): 7.3 min on 4 vCPUs (Intel Xeon).", "HSE06 single point with band energies, with its SCF unconverged, 2 runs (16 atoms, 12 k-points, bands at 9 k-points, spin-polarised): 3.6 to 7.9 min each on 32 vCPUs (Intel Xeon).", "r²SCAN+U single point with independent-particle optics, 2 runs (16 atoms, 48 k-points, spin-polarised): 92 s (1 k-point for the optics, 55 empty bands) and 60 min (149 empty bands, k·p interpolation between the k-points) on 16 vCPUs.", "Together these used 35 vCPU-hours."]}}